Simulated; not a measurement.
{"formula": "HgBeSe2", "space_group": "Pna2_1", "property": "point defect", "of": {"defect": "La on Hg's site"}, "method": {"name": "r²SCAN supercell at one k-point, searched from several starting structures in PBEsol, corrected for its size, and set against HSE06's band edges", "program": "VASP 6.6.1, with our DFT code for the band edges and the permittivity, and pydefect 0.10.1 for the correction"}, "notes": ["Charges from +1 to −1 were calculated, in a supercell of 48 atoms whose images lie 9.5 Å apart. There, at one mean-value k-point, away from Γ, VASP relaxed eleven defect structures with PBEsol, and then, with r²SCAN, the best at each charge that the defect held. A relaxation stops, often at its first step in the second functional, once it is predicted to gain under 4 meV more in the first or 8 meV in the second, and that gain is counted. One that runs out of steps may have up to 50 meV left. The size correction (after Kumagai and Oba) uses a static permittivity of 13.3 to 14.6 by axis.", "Where La has a partly filled d or f shell, its levels are less sure, since r²SCAN misplaces such a shell.", "Only the nearest neighbours are listed, so longer bonds may be left out.", "The remaining notes are on the crystal's structure and ground state.", "The gap in r²SCAN is typically 20 to 30% too narrow, by our tests.", "With spin–orbit coupling a gap in r²SCAN is usually too narrow, so it needn't be nearer the real one than the gap without."], "caution": "Some of these results are doubtful; see the notes after them.", "structure": {"cell": {"a": 6.797, "b": 8.027, "c": 6.567}, "sites": [["Hg", "4a", 0.0879, 0.1249, 0], ["Be", "4a", 0.0712, 0.6256, 0.0068], ["Se", "4a", 0.0536, 0.5962, 0.6653], ["Se", "4a", 0.1103, 0.1527, 0.5978]], "relaxed_in": "r²SCAN", "starting_structure": "a calculated one from the Alexandria database"}, "values": {"host_band_gap_eV": 1.92, "stable_charges": null, "transition_levels": [{"charges": "+1/0", "above_valence_band_eV": null, "below_conduction_band_eV": null}, {"charges": "0/-1", "above_valence_band_eV": null, "below_conduction_band_eV": null}], "formation_energy_with_fermi_level_at_valence_band_top_eV": {"+1": 0.48, "0": null, "-1": 4.03}, "formation_energy_with_fermi_level_in_mid_gap_eV": null, "growth_for_these_energies": {"favours_the_defect": "most", "chemical_potentials_from_elements_at_0_K_eV": {"La": -5.09, "Hg": 0.0}, "in_equilibrium_with": ["the phases into which the crystal would decompose, in its place", "elemental Hg", "solid HgSe from the Materials Project", "solid La₂Se₃ (structure by analogy)"]}, "unpaired_electrons": {"+1": 0, "0": 1, "-1": 0}}, "ground_state": {"method": "r²SCAN", "program": "our DFT code", "energy_above_hull_meV_per_atom": 30, "magnetic_order": "none"}, "notes_on_the_results": {"notes": ["Aligned by the mean electrostatic potential, HSE06's valence-band top lies 0.29 eV below r²SCAN's, and its conduction-band bottom 0.18 eV above r²SCAN's, whose gap is 1.45 eV with the supercell's settings. These values leave out spin–orbit coupling, which narrows the ground state's gap by 0.10 eV. Unless it is said below, a deep level stays put while those edges move, so its depth changes by that edge's shift.", "At a charge of +1, it has 4 Se at 2.85 to 2.90 Å, where Hg had 4 Se at 2.66 to 2.68 Å. At a charge of −1, it has 6 Se at 2.88 to 3.22 Å and 1 Be at 3.47 Å, where Hg had 4 Se at 2.66 to 2.68 Å, and lies 0.6 Å off the site, and 3 Se atoms have moved 0.7 to 0.9 Å off their sites. At a charge of 0 the defect has the localised electron. 30% of its orbital is on one Hg, with 43% in all on four Se and 11% on one La nearby. The Hg's 4 bonds to Se, of 2.64 to 2.72 Å, change by between −0.08 and +0.36 Å. The Hg moves 0.45 Å relative to those neighbours. Farther out, one La at 3.88 Å moves most, by 1.33 Å.", "These energies put the crystal 30 meV per atom above its competing phases of other formulas, so it is taken as level with them, which narrows the chemical potentials' range or fixes them.", "The following capture's numbers are only for information, and aren't settled, since the energy of one of its two charges isn't. At a charge of 0 the defect can capture a hole from the valence-band top, which frees 1.77 eV. The atoms then move, by 19.6 amu^½ Å in mass-weighted distance, and give 0.68 eV to phonons, so the emission peaks at 1.09 eV. Of that relaxation, 0.06 eV is the correction for the cell's size, mostly for the ions' polarisation beyond it. The motion and its forces are only those within the cell. By the forces that set off that motion, the phonons' mean energy is 21 meV, and so the Huang–Rhys factor is 32. That makes the band 0.28 eV wide at half its height in the cold, and 0.45 eV at 300 K. The two states' parabolas cross 0.44 eV up, which is the classical barrier to capture without light. Any error in HSE06's gap passes into these energies.", "At a charge of 0 the electron is loosely trapped. In our tests such ones came out up to 1.1 eV deeper than in HSE06, so that charge's energy and levels aren't settled. That charge may be the lowest in mid-gap, so the energy there isn't settled.", "These numbers aren't settled, and are only for information. The charges that came out stable are +1, 0 and −1. With the Fermi level at the valence-band top, the formation energy came out at 2.24 eV at a charge of 0. A localised carrier's energy is from an orbital of the distorted cell without it, and moves with its band edge from r²SCAN to HSE06. Counted from the valence-band top, the runs put the level (+1/0) at 1.77 eV and the level (0/−1) at 1.78 eV. In mid-gap the formation energy came out at 1.44 eV."], "on_the_method": {"known_error": "Twenty donors' levels were 0.15 eV from measured ones on average, but the seven deeper than 0.1 eV were 0.4 off and the worst 1.4; formation energies were 0.5 eV off for Schottky and Frenkel pairs, nearly all in halides, and a like calculation of neutral oxygen vacancies was 0.8 eV off."}}, "run_times": {"this_property": ["Our DFT code, r²SCAN single point (16 atoms, 36 k-points): 16 s on 4 vCPUs (AMD EPYC).", "Our DFT code, HSE06 single point (16 atoms, 54 k-points): 5.3 min on 16 vCPUs (Intel Xeon).", "Our DFT code, r²SCAN single point with band energies (16 atoms, 54 k-points, bands at 4 k-points): 27 s on 4 vCPUs (AMD EPYC).", "Our DFT code, r²SCAN DFPT Γ-point phonons, permittivity and Born charges with their ground state (16 atoms, 72 k-points, further k-points of its own for the field's response): 3.0 min on 16 vCPUs (AMD EPYC).", "pydefect, finite-size charge corrections, 18 runs: 2 to 3 s each on 4 vCPUs (AMD EPYC), summing to 43 s.", "Its runs, timed or not, include those on the perfect crystal, and any on an element, but not those behind its hull of competing phases."]}}